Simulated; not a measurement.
{"formula": "BiInSeS2", "space_group": "P2_1/m", "property": "band gap", "method": {"name": "HSE06, without phonons or spin–orbit coupling, but for the values that name the coupling", "program": "dft", "known_error": "In our tests on 56 compounds of Tl, Pb or Bi, HSE06 without spin–orbit coupling missed the measured gap by 0.5 eV on average, and was usually too wide."}, "notes": ["HSE06's band edges were sought on its k-mesh, at points where the ground state's bands lie at or near their edges, and where its own levels pointed to a narrower gap. So a place that symmetry doesn't fix is usually taken from those bands, and is only rough.", "The change that spin–orbit coupling makes to the gap is from HSE06 made self-consistent with it.", "In our tests on 16 gaps under 4 eV, HSE06 with the coupling was 0.2 eV narrower than measured on average, and it can be 1 eV narrower in an ionic crystal.", "Coordinates of k are in the reciprocal axes of the conventional cell."], "values": {"band_gap_eV": 1.79, "gap_type": "indirect", "valence_top_at": "near k = (0.5, 0.17, −0.5)", "conduction_bottom_at": "near k = (0, 0, 0.33)", "least_direct_gap_eV": 1.93, "least_direct_gap_at": "near k = (0.03, 0, 0.44)", "band_gap_with_spin_orbit_eV": 1.35, "least_direct_gap_with_spin_orbit_eV": 1.41}, "structure": {"cell": {"a": 6.609, "b": 3.978, "c": 9.954, "beta": 92.11}, "sites": [["Bi", "2e", 0.1137, 0.25, 0.3564], ["In", "2e", 0.7354, 0.25, 0.9876], ["Se", "2e", 0.0738, 0.25, 0.8434], ["S", "2e", 0.4312, 0.25, 0.145], ["S", "2e", 0.7561, 0.25, 0.4747]], "relaxed_in": "r²SCAN+rVV10", "starting_structure": "a calculated one, made by putting other elements into a structure from the Materials Project or the Crystallography Open Database and relaxing it with the learned potential PET-OMat"}, "ground_state": {"method": "r²SCAN+rVV10", "program": "dft", "energy_above_hull_meV_per_atom": 46, "band_gap_eV": 1.43, "band_gap_with_spin_orbit_eV": 1.06, "magnetic_order": "none"}, "run_times": {"this_property": ["HSE06 single point with band energies, 2 runs (10 atoms): 18 s (18 k-points, bands at 5 k-points) and 47 s (72 k-points, bands at 8 k-points) on 16 vCPUs (AMD EPYC).", "HSE06+SOC single point with band energies (10 atoms, 18 k-points, bands at 5 k-points): 2.0 min on 16 vCPUs (AMD EPYC).", "Together these used 50 vCPU-minutes."]}}